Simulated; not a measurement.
{"film": "borosilicate glass with four B to 15 Si", "guest": "Ta", "charge": "0", "method": "Plane-wave PAW DFT in our DFT code, at Γ, in fixed periodic cells with one added atom of the guest. Many starts were proposed by a learned potential, and r²SCAN found every structure here, with a cutoff of 330 eV, coarse grids and a held total spin. Energies are single points at those structures, with a free spin and the program's search for lower electronic states, in r²SCAN, r²SCAN+rVV10 and PBEsol at 570 eV, and in HSE06 and DD-PBE0 at 510 eV. (The cutoffs are smooth, and the program's warnings quote their upper ends, 10% higher.) Another method may prefer another site, spin or path than r²SCAN's. DD-PBE0 is PBE0 with 1/ε∞ of exact exchange, here 0.47. A full shell with a wide gap was tested for a magnetic state only in r²SCAN. There is no spin–orbit coupling, and no thermal or zero-point term. A cell's highest filled and lowest empty Kohn–Sham levels are given where they lie at the guest, shifted for its images, which can put them outside the gap.", "cells": "The film is modelled by 5 periodic cells, with no surface, which were chosen from 12 for a low energy and a wide gap. Each was built from chosen groups, with no dangling bond, by Wooten, Winer and Weaire's bond switching on our own rough springs, at a chosen 2.12 g/cm³, so its chemistry is assumed, and a deposited film has more defects. The learned potential PET-MAD-S 1.6 then relaxed each, with or without a brief anneal, and kept whichever of 40 or more local disturbances lowered it, and r²SCAN+rVV10 relaxed it to zero stress. This record uses 2 of them.", "check_against_measurements": "This film and charge haven't been checked. In the method's main check, which it missed, singly charged ions' barriers in SiO₂ and As₂Se₃ were about a quarter too low. Six looser comparisons were from 56% too low to 31% too high, and four disputed or doubtful measurements were missed by factors of 2 to 9.", "known_errors": "Cells' barriers scatter by a median 21% of their mean. A missed chain leaves a barrier too high, and a missed site too low. Searched twice as hard from another seed, 11 barriers under 2.8 eV moved by a mean of 7% (37% at worst). Higher ones are usually too high: 11 moved by a mean of 12% (39% at worst), mostly downwards. The RPA, at r²SCAN's structures, differed from 113 full shells' barriers by a mean of 4%, and VASP's r²SCAN from 14 barriers by 1%. In cells four times as large, 9 barriers at charge +1 moved by a mean of 1.4%, and 3 other saddles weren't found again. Real films have rarer and deeper traps, and other defects, than a few small cells do.", "film_alone": {"atoms_in_a_cell": {"Si": 30, "B": 8, "O": 72}, "density_g_per_cm3": 2.11, "r²SCAN_permittivity_at_Γ_as_a_median_of_three_cells": {"static": 3.62, "optical": 2.11}, "gap_at_Γ_eV": {"r²SCAN": 6.36, "r²SCAN+rVV10": 6.22, "PBEsol": 5.68, "HSE06": 7.48, "DD-PBE0": 10.54}}, "definitions": "A cell's barrier is the highest top on the lowest chain of hops found that takes the guest from its lowest site to a site at least 10 Å away, and counts from the lowest site. The search, in r²SCAN, pulled the guest from the low sites in many directions, ran elastic bands between some of them, converged the saddles that mattered, and relaxed to both sides of each. The other methods were run only at the first site and r²SCAN's one or two highest tops, so they can miss their own highest. It's that atom's own barrier, with no field and no other defect. The charge is the whole cell's, and the barrier has no correction for its images. The film's strain energy is that of its atoms as they stand, with the guest taken away, over the untouched film. Its lasting change compares the last site with the first, each emptied and relaxed. Two of the film's atoms count as bonded up to 0.33 Å over their covalent radii's sum, unless both are Si, Ge, B or P and they share two or more N, O or C neighbours. A bond is listed as broken or made only if their distance also changes by over 0.5 Å, and a metal's contacts with metals, Si or Ge aren't listed.", "this_charge's_mean_energy_over_the_stablest_at_mid-gap_eV": {"r²SCAN": 0.19, "HSE06": 0.5}, "mean_barrier_eV": {"r²SCAN": 3.93, "r²SCAN+rVV10": 3.9, "PBEsol": 3.69, "HSE06": 3.83, "DD-PBE0": 3.79}, "methods_spread_percent_of_r²SCAN's": 6, "methods_agree_on_the_cells'_order": false, "rates": {"about": "log₁₀ of the rate a second of such a move, from each method's mean barrier, with an assumed prefactor of 10¹³ a second, no field, and the film and the charge unchanged. An error of 0.2 eV is 1.5 powers of ten at 400 °C.", "100 °C": {"r²SCAN": -40.1, "r²SCAN+rVV10": -39.7, "PBEsol": -36.8, "HSE06": -38.7, "DD-PBE0": -38.2, "r²SCAN's_slowest_and_fastest_cells": [-41.3, -38.9]}, "400 °C": {"r²SCAN": -16.4, "r²SCAN+rVV10": -16.2, "PBEsol": -14.6, "HSE06": -15.7, "DD-PBE0": -15.4, "r²SCAN's_slowest_and_fastest_cells": [-17.1, -15.8]}}, "by_cell": {"cell 1": {"search": "406 pulls (155 of them drawing together atoms of the film that had lost a bond) and 25 bands met 334 sites and 19 converged saddles, in 34,269 force calls, of which the last 2,356 gained little or nothing.", "barrier_eV": {"r²SCAN": 3.84, "r²SCAN+rVV10": 3.83, "PBEsol": 3.88, "HSE06": 3.7, "DD-PBE0": 3.56}, "r²SCAN": {"lowest_site": {"film's_bonds_changed": {"broken": {"Si–O": 1, "B–O": 3}, "made": {"Si–B": 1, "B–O": 1}}, "neighbours_Å": "O 1.86, O 1.87, O 1.89, B 2.22", "guest's_Bader_charge_e": 2.34, "cell's_moment_μB": 1.0, "guest's_Hirshfeld_moment_μB": 0.46, "highest_filled_level": {"over_the_film's_valence_edge_eV": 3.5, "share_on_the_guest": 0.35}, "lowest_empty_level": {"over_the_film's_valence_edge_eV": 4.84, "share_on_the_guest": 0.35}, "film's_strain_energy_eV": 15.45, "atoms_within_3.6_Å_of_the_guest_xyz": "O 1.11 -1.48 -0.23; O -1.58 -0.83 0.59; O 0.31 1.28 1.35; B -0.51 0.95 -1.94; O -0.98 2.22 -1.57; Si 1.83 -2.57 0.74; Si -2.34 -2.25 0.66; Si 1.03 1.71 2.74; O 1.40 -2.27 2.27"}, "highest_top": {"distance_from_the_lowest_site_Å": 9.7, "film's_bonds_changed_since_then": {"broken": {"Si–B": 1, "Si–O": 1, "B–O": 1}, "made": {"Si–O": 1, "B–O": 3}}, "neighbours_Å": "O 1.84, Si 2.55, B 2.88", "guest's_Bader_charge_e": 0.97, "cell's_moment_μB": 3.0, "guest's_Hirshfeld_moment_μB": 2.48, "highest_filled_level": {"over_the_film's_valence_edge_eV": 4.19, "share_on_the_guest": 0.74}, "lowest_empty_level": {"over_the_film's_valence_edge_eV": 5.17, "share_on_the_guest": 0.74}, "film's_strain_energy_eV": 6.58, "atoms_within_3.6_Å_of_the_guest_xyz": "O -0.71 -0.81 1.49; Si -0.76 -2.19 -1.07; B -2.39 -0.36 -1.56; O -1.87 0.71 -2.27; O -2.05 -1.63 -1.94; O -3.31 -0.03 -0.58; Si -0.81 -2.03 2.55; O 0.47 -2.76 -1.96"}, "hops": [{"top_eV": 2.92, "neighbours_at_the_top_Å": "O 1.91, O 1.93, O 2.14, B 2.14, Si 3.07", "next_site_eV": 1.06, "neighbours_there_Å": "O 1.87, O 1.91, B 2.32, Si 2.71", "guest_moves_Å": 1.6, "film's_largest_move_Å": 2.9, "lesser_sites_passed": 3}, {"top_eV": 3.23, "top_is": "the highest point of a pull or a band, as no saddle converged", "neighbours_at_the_top_Å": "O 1.90, O 2.21, O 2.25", "next_site_eV": 0.24, "neighbours_there_Å": "O 1.88, O 1.89, O 1.91, O 2.13, Si 2.48", "guest_moves_Å": 2.9, "film's_largest_move_Å": 2.1, "lesser_sites_passed": 3}, {"top_eV": 3.16, "neighbours_at_the_top_Å": "O 1.88, O 2.21, O 2.23, Si 2.38", "next_site_eV": 1.02, "neighbours_there_Å": "O 1.84, O 1.93, Si 2.59, Si 2.67", "guest_moves_Å": 2.5, "film's_largest_move_Å": 2.9, "lesser_sites_passed": 4}, {"top_eV": 3.14, "top_is": "the highest point of a pull or a band, as no saddle converged", "neighbours_at_the_top_Å": "O 1.86, O 2.42, Si 2.62, O 2.94", "next_site_eV": 0.6, "neighbours_there_Å": "O 1.98, O 2.05, O 2.20, O 2.22, Si 2.55, Si 2.58, O 2.93", "guest_moves_Å": 3.3, "film's_largest_move_Å": 1.5, "lesser_sites_passed": 3}, {"top_eV": 2.63, "neighbours_at_the_top_Å": "O 1.89, O 2.18, O 2.18, B 2.37, B 2.44, Si 2.53, O 2.67, O 2.72", "next_site_eV": 1.32, "neighbours_there_Å": "O 1.90, O 2.02, O 2.27, B 2.33, Si 2.62, O 2.73, O 2.78", "guest_moves_Å": 0.7, "film's_largest_move_Å": 2.0, "lesser_sites_passed": 2}, {"top_eV": 3.84, "neighbours_at_the_top_Å": "O 1.84, Si 2.55, B 2.88", "next_site_eV": 2.92, "neighbours_there_Å": "O 1.90, O 2.22, Si 2.50", "guest_moves_Å": 5.9, "film's_largest_move_Å": 1.4, "lesser_sites_passed": 6}], "film's_bonds_changed_at_the_end": {"broken": {"Si–B": 1, "Si–O": 1, "B–O": 1}, "made": {"Si–O": 1, "B–O": 3}}, "lasting_change_in_the_film_eV": -12.56}}, "cell 2": {"search": "304 pulls (95 of them drawing together atoms of the film that had lost a bond) and 15 bands met 224 sites and 20 converged saddles, in 22,441 force calls, of which the last 7,858 gained little or nothing.", "barrier_eV": {"r²SCAN": 4.02, "r²SCAN+rVV10": 3.97, "PBEsol": 3.51, "HSE06": 3.96, "DD-PBE0": 4.03}, "r²SCAN": {"lowest_site": {"film's_bonds_changed": {"broken": {"Si–O": 1, "B–O": 3}, "made": {"Si–B": 1, "B–O": 1}}, "neighbours_Å": "O 1.85, O 1.87, O 1.88, B 2.16", "guest's_Bader_charge_e": 2.29, "cell's_moment_μB": 1.0, "guest's_Hirshfeld_moment_μB": 0.42, "highest_filled_level": {"over_the_film's_valence_edge_eV": 3.48, "share_on_the_guest": 0.33}, "lowest_empty_level": {"over_the_film's_valence_edge_eV": 4.89, "share_on_the_guest": 0.35}, "film's_strain_energy_eV": 15.15, "atoms_within_3.6_Å_of_the_guest_xyz": "O 0.20 1.50 -1.07; O 1.00 -1.37 -0.78; O 0.04 0.10 1.88; B -2.06 -0.62 -0.21; Si -1.24 0.03 2.87; O -2.99 -0.49 -1.22; Si 0.21 2.30 -2.46; Si -2.52 -1.93 1.26; Si 1.76 -2.23 -1.91; O 2.75 -1.48 1.71; O -2.30 1.21 2.47"}, "highest_top": {"distance_from_the_lowest_site_Å": 5.9, "film's_bonds_changed_since_then": {"broken": {"Si–O": 1, "Si–B": 1, "B–O": 1}, "made": {"Si–O": 1, "B–O": 3}}, "neighbours_Å": "O 1.83, O 2.25, Si 2.49, O 2.55, Si 2.57, O 2.64", "guest's_Bader_charge_e": 1.3, "cell's_moment_μB": 1.0, "guest's_Hirshfeld_moment_μB": 0.75, "highest_filled_level": {"over_the_film's_valence_edge_eV": 3.39, "share_on_the_guest": 0.65}, "lowest_empty_level": {"over_the_film's_valence_edge_eV": 5.35, "share_on_the_guest": 0.57}, "film's_strain_energy_eV": 9.15, "atoms_within_3.6_Å_of_the_guest_xyz": "O -1.42 0.27 1.12; O 1.81 -1.33 -0.05; Si -0.94 1.24 -1.95; O 0.15 -1.63 -1.95; Si 1.60 1.58 1.25; O 1.53 2.11 -0.45; Si -0.98 0.96 2.57; Si 1.14 -2.53 -0.98; O 0.57 1.40 2.65; O -1.77 0.04 -2.72; O 2.98 0.62 1.25; O 0.39 1.67 -2.81; Si -1.37 -1.51 -2.65; Si 3.17 -0.91 0.87; O 0.27 -3.51 -0.06; Si 1.49 2.56 -2.00"}, "hops": [{"top_eV": 3.45, "neighbours_at_the_top_Å": "O 1.85, O 1.91, O 2.11, B 2.11, O 2.31, Si 2.70", "next_site_eV": 1.79, "neighbours_there_Å": "O 1.87, O 1.97, B 2.22, Si 2.44, O 2.47, O 2.67", "guest_moves_Å": 2.0, "film's_largest_move_Å": 2.1, "lesser_sites_passed": 2}, {"top_eV": 3.99, "neighbours_at_the_top_Å": "O 1.97, O 2.25, O 2.35, Si 2.39, O 2.42, O 2.44", "next_site_eV": 1.94, "neighbours_there_Å": "O 1.90, O 1.93, O 2.29, O 2.53, Si 2.57, Si 2.58", "guest_moves_Å": 3.2, "film's_largest_move_Å": 1.8, "lesser_sites_passed": 5}, {"top_eV": 4.02, "neighbours_at_the_top_Å": "O 1.83, O 2.25, Si 2.49, O 2.55, Si 2.57, O 2.64", "next_site_eV": 2.94, "neighbours_there_Å": "O 1.98, O 1.99, O 2.22, O 2.48, Si 2.54, Si 2.62", "guest_moves_Å": 1.1, "film's_largest_move_Å": 1.6}, {"top_eV": 3.77, "neighbours_at_the_top_Å": "O 1.89, O 2.23, O 2.44, Si 2.45, O 2.96", "next_site_eV": 2.0, "neighbours_there_Å": "O 1.89, O 1.91, Si 2.51, Si 2.54, O 2.71", "guest_moves_Å": 1.5, "film's_largest_move_Å": 1.3}, {"top_eV": 3.59, "neighbours_at_the_top_Å": "O 1.88, O 2.35, O 2.41, Si 2.52, O 2.90, Si 2.92", "next_site_eV": 1.32, "neighbours_there_Å": "O 1.89, O 1.95, Si 2.57, Si 2.58", "guest_moves_Å": 1.8, "film's_largest_move_Å": 2.1, "lesser_sites_passed": 3}, {"top_eV": 2.67, "neighbours_at_the_top_Å": "O 2.05, O 2.20, O 2.28, Si 2.50", "next_site_eV": 2.37, "neighbours_there_Å": "O 2.06, O 2.25, O 2.47, Si 2.59", "guest_moves_Å": 1.7, "film's_largest_move_Å": 1.9, "lesser_sites_passed": 3}], "film's_bonds_changed_at_the_end": {"broken": {"Si–O": 1, "Si–B": 1, "B–O": 1}, "made": {"Si–O": 1, "B–O": 4}}, "lasting_change_in_the_film_eV": -6.39}}}, "doubts": ["Some of these results are doubtful; see the notes after them."], "notes_on_the_results": {"doubts": ["At the highest top in cell 1, the state in r²SCAN, r²SCAN+rVV10, PBEsol, HSE06 and DD-PBE0 has a moment of about 3 μB, but the structure was found with 1."]}, "run_times": ["further relaxations at one charge, in r²SCAN at the searches' cutoff, in our DFT code, 2 runs (111 atoms): 266 to 281 s each on one H100.", "a stretch of the search for hops, in r²SCAN at the searches' cutoff, in our DFT code, 7 runs (111 atoms): 331 to 4,303 s each on one H100.", "searches for saddles and their ends with a learned potential, and not DFT, 4 runs (111 atoms): 308 to 432 s each on one shared H100.", "bands that could complete a lower chain, in r²SCAN at the searches' cutoff, in our DFT code, 2 runs (111 atoms): 115 to 226 s each on one H100.", "single points in r²SCAN, with the search for lower states, in our DFT code, 8 runs (110 to 111 atoms): 55 to 949 s each on 8 vCPUs (AMD EPYC 9755).", "single points in r²SCAN, then r²SCAN+rVV10, then PBEsol, with the search for lower states, in our DFT code, 5 runs (111 atoms): 221 to 577 s each on 8 vCPUs (AMD EPYC 9755).", "single points in HSE06, then DD-PBE0, with the search for lower states, in our DFT code, 5 runs (111 atoms): 35 to 75 s each on one H100.", "relaxations of the film with the guest taken out, in r²SCAN at the searches' cutoff, in our DFT code, 2 runs (110 atoms): 411 to 579 s each on 4 vCPUs (AMD EPYC 9755)."]}